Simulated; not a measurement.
{"step": "MoF6* + H* → MoF5* + HF*", "face": "Mo₃Si(110)", "about": "Part of a network of reactions for the thermal atomic layer deposition of Mo3Si on itself. The slab was cut from the crystal at rev-vdW-DF2's lattice (a = 4.891 Å), and is 6.7 Å thick, with its lowest 44% of atoms held and Si outermost. In rev-vdW-DF2 it had the lowest surface energy of 15 endings of 5 low-index faces that aren't polar, each in its smallest cell, at chemical potentials midway between those of the film's equilibria with its two neighbouring solids. In rev-vdW-DF2's tests of this slab with Cl, CO and an adatom, a finer k-mesh than the energies' moved an energy of adsorption by up to 0.008 eV (0.5%), a wider cell (where the site was the same) by 0.005 eV (0.3%), and more held layers by 0.05 eV (3.1%), where the percentages are of those energies' mean size.", "method": "Plane-wave PAW DFT in our DFT code. rev-vdW-DF2 made the structures and vibrations, from starts that learned potentials proposed, and r²SCAN+rVV10, optB88-vdW and RPBE are single points on those structures. optB88-vdW is close kin to rev-vdW-DF2, so their agreement shows little, and RPBE has no dispersion, so it binds large fragments too weakly. A star marks what is adsorbed. Each fragment is alone in its cell on a clean face, where a film that grows is crowded and rough. Energies are electronic, with no zero-point energy unless they say so. The slab is Mo48Si24, with its lowest 32 atoms held, in a cell of 1.35 nm² by 25 Å, with a dipole correction. Its k-mesh is 2×2 shifted for structures and 3×3 shifted for energies, which are extrapolated from a Gaussian smearing of 0.2 eV. Each energy had a search for lower electronic states. rev-vdW-DF2's also tested for a magnet, and the other methods have spin only where it found one. Wavenumbers are with the slab held still, so by the reduced mass the stretch of a bond to one of its atoms is too low, by up to about half where that atom is much the lighter. Reactants and products are each at their lowest found, and apart, from runs that aren't among those timed here. For a metal complex that any cycle doses, a whole silane, H2, O2, O3 and N2O, that is only among the forms in which it lands from the gas. Atoms count as bonded within 1.22 times the sum of their covalent radii plus 0.1 Å, and hollows of different stacking aren't told apart.", "search": "The learned potential PET-MAD began 18 scans and 40 guesses with the bonds half made, and refined the lowest, which it also tried at 24 other places. Another learned potential climbed from 32 copies of the lowest tops. DFT tried 3 of the lowest paths, and a lower one may exist. Moves between sites and conformers are taken to be faster than the step. One calculator jumped between all these structures, which is the likely cause of any warning on its trajectory's energy.", "known_errors": ["Against 15 barriers of small molecules on Ru, Rh, Ir and NiAl, derived from measurements (three are those of functionals that match molecular beams, one of them RPBE), the mean absolute error was 0.41 eV (46% of the mean size) in rev-vdW-DF2, 0.50 (55%) in r²SCAN+rVV10, 0.35 (39%) in optB88-vdW and 0.16 (18%) in RPBE. On average rev-vdW-DF2 put the 7 from the gas 0.56 eV (77%) too low, the 5 splittings on the surface 0.29 eV (31%) too low and the 3 recombinations 0.28 eV (22%) too high. In rev-vdW-DF2, 29 differences between them of over 0.2 eV (0.87 on average) were 58% off, and 86% had the right sign. So rev-vdW-DF2 missed our pass mark (0.2 eV and 25%, with differences under 50% off and 85% right in sign). RPBE met it. Trends between faces are barely tested. No measured case had a halogen, a precursor or a large ligand, or was on Mo or a silicide.", "In all 26 whole reactions that were checked against tabulated enthalpies (of metal halides, carbonyls and RuO₄), all four methods put the way from the gaseous precursor to the film too far uphill, by a mean 1.6 to 1.9 eV a molecule (47% to 57% of the mean size). Their spread doesn't show this error, and how it's shared among the steps is unknown.", "A random 162 steps were searched again on PET-MAD alone, about three times as hard and from another seed. In rev-vdW-DF2 its top was over 0.1 eV lower (about 14% of a typical barrier) in 24, and that much higher in 11. Only 10 of the lower ones were converged saddles that lead to the products, and those were at most 0.5 eV lower.", "As a test of the program alone, VASP made r²SCAN+rVV10 single points on the same structures for 1099 steps of smaller fragments without spin. Its barriers differed from our DFT code's by a mean 0.004 eV (0.6% of their mean size), and by at most 0.03."], "outcome": "The top is a saddle that was converged on DFT's forces, with a negative curvature along its mode. DFT relaxations from its two sides gave the structures before and after it. Those could stop at 0.05 eV/Å, so either may be a shelf and no true minimum.", "top_above_the_reactants_eV": {"rev-vdW-DF2": 1.49, "r²SCAN+rVV10": 1.77, "optB88-vdW": 1.58, "RPBE": 1.79, "range": "0.30 eV, 18% of their mean size (0.28 eV without RPBE)"}, "reaction_energy_eV": {"rev-vdW-DF2": -0.26, "r²SCAN+rVV10": -0.01, "optB88-vdW": -0.08, "RPBE": 0.16, "range": "0.42 eV, 329% of their mean size (0.25 eV without RPBE)", "signs": "differ, but only by RPBE's"}, "rates": {"about": "By transition-state theory, at kT/h over the highest in free energy of the top and the two sides, with no tunnelling, diffusion or count of equivalent paths. Where two fragments meet, a constant is per site, and is to be multiplied by both coverages. The adsorbate's atoms vibrate harmonically on a rigid slab, with imaginary modes and those under 50 cm⁻¹ raised to that, which understates the entropy of what is loosely bound.", "°C": [200, 300, 400], "forward": {"rev-vdW-DF2_zero_point_change_to_the_top_eV": -0.1, "rev-vdW-DF2_prefactor_over_the_top_at_300_°C_per_s": "6.0e+12", "log10_rate_constant_per_s": {"rev-vdW-DF2": [-2.1, 0.5, 2.4], "r²SCAN+rVV10": [-5.1, -1.9, 0.4], "optB88-vdW": [-3.0, -0.2, 1.8], "RPBE": [-5.3, -2.1, 0.2], "range": [3.2, 2.6, 2.2], "range_without_RPBE": [3.0, 2.4, 2.0]}}, "backward": {"rev-vdW-DF2_zero_point_change_to_the_top_eV": -0.16, "rev-vdW-DF2_prefactor_over_the_top_at_300_°C_per_s": "5.4e+12", "log10_rate_constant_per_s": {"rev-vdW-DF2": [-4.2, -1.2, 0.9], "r²SCAN+rVV10": [-4.6, -1.5, 0.6], "optB88-vdW": [-3.2, -0.4, 1.6], "RPBE": [-2.9, -0.1, 1.8], "range": [1.7, 1.4, 1.2], "range_without_RPBE": [1.4, 1.1, 1.0]}}}, "in_rev-vdW-DF2": {"apart": {"MoF6*": "F to 1 Si (×2); F to 1 Mo", "H*": "H to 3 Mo", "MoF5*": "Mo to 3 Mo and 3 Si; F to 1 Mo; F to 1 Si (×3)", "HF*": "no bond to the slab"}, "along_the_path": {"before": {"eV_against_the_top_on_the_structures_mesh": -1.17, "parting_Mo1–F5_Å": 2.23, "forming_F5–H8_Å": 2.66, "bonded": "Mo to 2 Mo and 1 Si; F to 1 Si; F to 1 Mo (×2); H to 3 Mo"}, "top": {"eV_against_the_top_on_the_structures_mesh": 0.0, "parting_Mo1–F5_Å": 2.21, "forming_F5–H8_Å": 1.27, "bonded": "Mo to 1 Si; F to 1 Mo (×2)"}, "after": {"eV_against_the_top_on_the_structures_mesh": -0.71, "parting_Mo1–F5_Å": 3.68, "forming_F5–H8_Å": 0.95, "bonded": "Mo to 2 Mo and 1 Si; F to 1 Mo (×2)"}}, "at_the_top": {"bonds_to_the_slab_Å": {"Mo1–Si(s)": [2.6], "F6–Mo(s)": [2.08], "F7–Mo(s)": [2.14]}, "own_bonds_Å": {"Mo1–F2": 1.85, "Mo1–F3": 1.86, "Mo1–F4": 1.87, "Mo1–F5": 2.21, "Mo1–F6": 2.2, "Mo1–F7": 2.05}, "bader_charge_e": -1.18, "bader_charges_e": {"Mo1": 2.37, "F2": -0.54, "F3": -0.57, "F4": -0.55, "F5": -0.68, "F6": -0.69, "F7": -0.69, "H8": 0.17}, "work_function_eV": {"clean": 4.7, "with_it": 5.77}, "d_band_centre_of_the_bonded_atoms_when_clean_eV": -0.28, "moment_of_the_cell_μB": 0.88, "largest_move_of_a_slab_atom_Å": 0.17, "wavenumbers_cm-1": "1131i 43 55 70 83 111 131 159 177 179 199 218 250 254 318 341 364 394 414 524 617 646 660 758", "structure_Å": "Mo1 0.00 0.00 2.47; F2 -0.02 1.50 3.54; F3 1.49 -0.91 3.10; F4 -1.14 -0.86 3.67; F5 1.51 1.41 1.67; F6 -0.71 -1.86 1.53; F7 -1.72 0.72 1.63; H8 1.70 1.58 0.42; Si(s) 0.64 -0.16 -0.05; Mo(s) -1.03 -2.34 -0.47; Mo(s) -1.82 0.78 -0.50"}}, "notes": ["MoF6* is taken as it lands from the gas, with no full bond from its Mo to the slab. A form with one may be much lower, and may be the one in which it lands on another face."], "run_times": ["a search for a fragment's poses with the learned potential PET-MAD (79 atoms): 708 s on 16 vCPUs (AMD EPYC).", "a search for a step's saddles with the learned potential PET-MAD (80 atoms): 1,958 s on 16 vCPUs (AMD EPYC).", "rev-vdW-DF2 search for a saddle and its ends in our DFT code, with the learned potential PET-MAD choosing the steps, 2 runs (80 atoms): 2,355 to 3,555 s each on 16 vCPUs (AMD EPYC).", "rev-vdW-DF2 relaxation of a slab in our DFT code (72 atoms): 31 s on 16 vCPUs (AMD EPYC).", "rev-vdW-DF2 single point on a slab in our DFT code, with a search for lower electronic states, 3 runs (72 to 80 atoms): 15 to 537 s each on 16 vCPUs (AMD EPYC).", "r²SCAN+rVV10 single point on a slab in our DFT code, with a search for lower electronic states, 2 runs (72 to 80 atoms): 108 to 835 s each on 16 vCPUs (AMD EPYC).", "optB88-vdW single point on a slab in our DFT code, with a search for lower electronic states, 2 runs (72 to 80 atoms): 43 to 622 s each on 16 vCPUs (AMD EPYC).", "RPBE single point on a slab in our DFT code, with a search for lower electronic states, 2 runs (72 to 80 atoms): 35 to 404 s each on 16 vCPUs (AMD EPYC).", "searches for saddles and their ends with a learned potential, and not DFT (80 atoms): 37 s on one shared H100.", "rev-vdW-DF2 force constants of an adsorbate by finite differences in our DFT code, 2 runs (80 atoms): 777 to 821 s each on 16 vCPUs (AMD EPYC)."]}